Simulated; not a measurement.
{"formula": "NH4Gd(C2O4)2·H2O", "space_group": "P2/c", "property": "Mössbauer parameters", "of": {"nucleus": "155Gd"}, "method": {"name": "r²SCAN+rVV10", "program": "dft", "known_error": "In our tests its isomer shifts missed 17 measured ones by 0.02 mm/s on average, of a range of 0.7."}, "notes": ["The parameters are for atoms at rest. Velocities are for the γ ray of 86.5 keV. The coupling is eQVzz, for the ground level's tabulated quadrupole moment Q of +1270 mb (Stone, IAEA, INDC(NDS)-0833, 2021).", "The isomer shift is against a source in SmPd₃, from the density at the nucleus by a straight line that is fitted to the measured shifts of 17 sites. Thirteen of those sites are in closely related silicides, and none is in an oxide. In our tests on three metals, Vzz was 0.4 to 1.6 times the measured one.", "Spin–orbit coupling is left out, which can move the gradients at and beside Gd. In our tests it moved some heavy elements' by next to nothing, and Bi's in Bi₂Se₃ by over half.", "The gradients are those of the magnetic state, whose order, uneven filling of the orbitals or slight distortion can give a site a gradient or an asymmetry that the structure's symmetry forbids.", "The remaining notes are on the crystal's structure and ground state.", "The gap in r²SCAN+rVV10 is typically 20 to 30% too narrow, by our tests.", "r²SCAN+rVV10 can choose the wrong magnetic order, or give one to a crystal that really has none."], "caution": "The crystal's structure or ground state is in some doubt; see the notes after the results.", "values": {"sites": {"Gd": {"isomer_shift_mm_per_s": 0.58, "quadrupole_coupling_mm_per_s": -1.72, "Vzz_1e21_V_per_m2": -3.92, "asymmetry": 0.59, "Vzz_axis": "at 90° to its shortest bond (to O)"}}}, "structure": {"cell": {"a": 8.024, "b": 6.019, "c": 12.01, "beta": 131.31}, "sites": [["N", "2e", 0, 0.01, 0.25], ["H", "4g", 0.047, 0.0867, 0.7037], ["H", "4g", 0.1324, 0.1077, 0.3328], ["H", "4g", 0.3891, 0.1114, 0.1669], ["Gd", "2f", 0.5, 0.6269, 0.25], ["C", "4g", 0.0332, 0.3878, 0.9868], ["C", "4g", 0.4164, 0.4056, 0.4507], ["O", "2f", 0.5, 1.0152, 0.25], ["O", "4g", 0.1195, 0.2549, 0.6046], ["O", "4g", 0.2356, 0.3558, 0.0584], ["O", "4g", 0.3233, 0.4084, 0.3167], ["O", "4g", 0.3848, 0.2631, 0.5117]], "relaxed_in": "r²SCAN+rVV10", "starting_structure": "a calculated one from the Materials Project"}, "ground_state": {"method": "r²SCAN+rVV10", "program": "dft", "energy_above_hull_meV_per_atom": 41, "magnetic_order": "ferromagnetic", "kind_of_order_is_decided_in_this_method": false}, "notes_on_the_results": {"notes": ["No hyperfine field is given, since in our tests at Eu and Gd its contact part was 3 to 8 times the whole measured field.", "The remaining notes are on the crystal's structure and ground state.", "The magnetic order is undecided, since the lowest states are too close to rank with confidence."]}, "run_times": {"this_property": ["r²SCAN+rVV10 single point with electric field gradients (42 atoms, 90 k-points, spin-polarised): 65 s on 16 vCPUs (AMD EPYC)."]}}